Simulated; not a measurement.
{"formula": "Tb(OH)2Br", "space_group": "P2_1/m", "property": "band gap", "method": {"name": "HSE06, without phonons or spin–orbit coupling", "program": "our DFT code", "known_error": "In our tests on crystals other than halides to which it gave 4 to 6 eV, HSE06 missed 14 measured band gaps by 0.4 eV on average, nearly always too narrow, and 28 edges of absorption by as much, either way."}, "notes": ["Real 4f levels can lie within the gap, and absorb light below it.", "The remaining notes are on the crystal's structure and ground state.", "Tb is calculated as trivalent, with its 4f electrons held in the core, so their moment and levels are left out. Its PAW file is pslibrary's, regenerated with an added f projector that was set by agreement with VASP."], "caution": "The crystal's structure or ground state is in some doubt; see the notes after the results.", "structure": {"cell": {"a": 6.164, "b": 3.716, "c": 6.895, "beta": 108.81}, "sites": [["Tb", "2e", 0.207, 0.25, 0.3877], ["O", "2e", 0.0554, 0.25, 0.6561], ["O", "2e", 0.6044, 0.25, 0.4195], ["H", "2e", 0.1617, 0.25, 0.7947], ["H", "2e", 0.6186, 0.25, 0.2837], ["Br", "2e", 0.7289, 0.25, 0.9338]], "relaxed_in": "r²SCAN+rVV10", "starting_structure": "a calculated one, made by putting other elements into a structure from the Materials Project or the Crystallography Open Database and relaxing it with the learned potential PET-OMat"}, "values": {"band_gap_eV": 5.21, "gap_type": "direct", "valence_top_at": "Γ", "conduction_bottom_at": "Γ", "least_direct_gap_eV": 5.21}, "ground_state": {"method": "r²SCAN+rVV10", "program": "our DFT code", "energy_above_hull_meV_per_atom": 0, "band_gap_eV": 4.4, "magnetic_order_without_4f_moments": "none"}, "notes_on_the_results": {"notes": ["The remaining notes are on the crystal's structure and ground state.", "The crystal's strongest bonds, judged by their lengths, formed layers before its relaxation, and now form a three-dimensional network.", "Tb's filled 4f level can really lie above the anions' bands, and narrow the gap greatly. Tb₂O₃'s measured optical gap is 3.8 eV (quoted by Gillen et al., arXiv:1208.0503), while in our test HSE06 gave 5.1 with Tb's 4f shell frozen."]}, "run_times": {"this_property": ["Our DFT code, HSE06 single point with band energies (12 atoms, 45 k-points, bands at 2 k-points): 30 s on 16 vCPUs (Intel Xeon)."]}}